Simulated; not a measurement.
{"series": "CH3N(CH3)CH2CH2N*, on the clean faces of conductors", "what_changes": "the face", "about": "These values are gathered from the members' own records, and the series may have further members that aren't given here. A pair of members is compared in the methods that have both. The methods disagree on it if two put it in opposite orders, each by more than any stated margin, and it's otherwise too close to tell if one is within that margin. Signs are counted likewise. A percentage is null where the mean size is within the margin. Agreement between methods doesn't show that they're right.", "quantities": [{"quantity": "the energy of 4 CH4(g) + 2 NH3(g) → CH3N(CH3)CH2CH2N* + 6 H2(g), in eV", "methods_and_checks": ["Plane-wave PAW DFT. rev-vdW-DF2 made the structures and vibrations, from starts that learned potentials proposed, and r²SCAN+rVV10, optB88-vdW and RPBE are single points on those structures. optB88-vdW is close kin to rev-vdW-DF2, so their agreement shows little, and RPBE has no dispersion, so it binds large fragments too weakly. A star marks what is adsorbed. Each fragment is alone in its cell on a clean face, where a film that grows is crowded and rough. Energies are electronic, with no zero-point energy unless they say so. Against 9 binding energies of H, O and small molecules on Ru, Rh and Ir, derived from measurements, the mean absolute error was 0.33 eV (29% of the mean size) in rev-vdW-DF2, 0.49 (43%) in r²SCAN+rVV10, 0.33 (29%) in optB88-vdW and 0.29 (25%) in RPBE. In rev-vdW-DF2, all of them were too strong. RPBE's error is mostly that of NH₃ and two alkanes, which it binds too weakly or not at all. In rev-vdW-DF2, 7 differences between them of over 0.2 eV (0.61 on average) were 25% off, and 100% had the right sign. So rev-vdW-DF2 missed our pass mark (0.2 eV and 25%, with differences under 50% off and 85% right in sign). Trends between faces are barely tested. No measured case had a halogen, a precursor or a large ligand, or was on Mo or a compound."], "members": [{"member": "CoSi₂(110)", "rev-vdW-DF2": 2.32, "r²SCAN+rVV10": 2.69, "optB88-vdW": 2.16, "RPBE": 4.55}, {"member": "Ni₂Al₃(10-11)", "rev-vdW-DF2": 1.75, "r²SCAN+rVV10": 2.16, "optB88-vdW": 1.57, "RPBE": 3.95}], "agreement": {"margin": 0.05, "all methods but RPBE": {"on_each_member's_sign": {"agree": 2, "disagree": 0}, "on_each_pair's_order": {"agree": 1, "disagree": 0}}, "all methods": {"on_each_member's_sign": {"agree": 2, "disagree": 0}, "on_each_pair's_order": {"agree": 1, "disagree": 0}}, "r²SCAN+rVV10 against rev-vdW-DF2": {"on_each_member's_sign": {"agree": 2, "disagree": 0}, "on_each_pair's_order": {"agree": 1, "disagree": 0}, "mean_difference": 0.39, "mean_absolute_difference_as_percent_of_the_mean_size": 19.2, "mean_absolute_difference_in_changes_between_members_as_percent_of_their_mean_size": 7.0}, "optB88-vdW against rev-vdW-DF2": {"on_each_member's_sign": {"agree": 2, "disagree": 0}, "on_each_pair's_order": {"agree": 1, "disagree": 0}, "mean_difference": -0.17, "mean_absolute_difference_as_percent_of_the_mean_size": 8.4, "mean_absolute_difference_in_changes_between_members_as_percent_of_their_mean_size": 3.5}, "RPBE against rev-vdW-DF2": {"on_each_member's_sign": {"agree": 2, "disagree": 0}, "on_each_pair's_order": {"agree": 1, "disagree": 0}, "mean_difference": 2.21, "mean_absolute_difference_as_percent_of_the_mean_size": 108.8, "mean_absolute_difference_in_changes_between_members_as_percent_of_their_mean_size": 5.3}}}]}